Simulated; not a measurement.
{"formula": "Y3Fe2Ru4", "space_group": "P-1", "property": "relaxed structure and formation energy", "method": {"name": "r²SCAN", "program": "dft", "known_error": "On magnetic metals in our tests, it missed measured formation enthalpies by 0.08 eV per atom and volumes by 2% on average. Its competing phases and elements may have used any of our builds. Put on one zero, their energies agreed within 0.13 meV per atom in nine of ten, but about one magnetic run in fifty ended in another state."}, "notes": ["A learned potential took the relaxation's first steps, and DFT finished it. No distortion of lower symmetry was looked for, except any that an order of spins or orbitals brings, so the crystal may be unstable against one.", "The hull is built from a list of measured and predicted phases of these elements, in the same method. Most of those were relaxed by a learned potential and then loosely by DFT, which in a few left the potential's cell as it was.", "In our tests the cohesive energies of 22 transition metals missed by 0.4 eV per atom on average, and a compound carries its elements' errors in proportion.", "The states at the Fermi level are averaged over about 0.1 eV.", "A label such as Y1 counts that element's sites, in the structure's order.", "The formation energy is relative to hcp Y (ferromagnetic in r²SCAN, unlike the real metal; the moments lower that metal by about 40 meV per Y atom), ferromagnetic bcc Fe and hcp Ru.", "Our list of phases has no other structure of this formula, so none was compared.", "The relaxed crystal is itself among the listed phases, one from the Materials Project.", "r²SCAN puts the magnetic metals Cr, Fe and Co too low in energy beside many of their compounds, so one that has been made can seem unstable, most of all where that element is among its competing phases. In our tests, the formation energies of CoSb, Co₂P, Zr₂Co, HfCo₂, FeGe, FeSi and Cr₃Si lay about 0.1 to 0.2 eV per atom above measured ones, but those of Pt's alloys with Cr or Fe (CrPt₃, FePt, FePt₃ and Fe₃Pt) lay about as far below.", "The calculation leaves out spin–orbit coupling, which is strong on Ru, and can change or remove the moments, and with them the order and any gap.", "r²SCAN can give a metal moments that are too large, or that the real one lacks, and can choose the wrong order."], "values": {"formation_energy_eV_per_atom": -0.249, "energy_above_hull_meV_per_atom": 0, "cohesive_energy_eV_per_atom": 5.46, "band_gap_eV": 0.0, "states_at_fermi_level_per_eV_per_atom": 0.82, "unenhanced_sommerfeld_coefficient_mJ_per_K2_per_mol_of_atoms": 1.92, "density_g_per_cm3": 8.3, "volume_Å3_per_atom": 17.39, "magnetic_order": "ferromagnetic", "kind_of_order_is_decided_in_this_method": true, "net_moment_μB_per_formula_unit": 6.01, "dimensions_of_bonding": 3, "is_polar": false, "nearest_neighbours_Å": {"Fe–Ru": 2.58, "Fe–Fe": 2.6, "Y–Ru": 3.01}, "neighbours": {"Y1": "9 Ru at 3.02 to 3.16 Å, 3 Fe (1 at 3.12, 1 at 3.13 and 1 at 3.17 Å) and 4 Y (1 at 3.15, 2 at 3.25 and 1 at 3.27 Å)", "Y2": "8 Ru at 3.01 to 3.12 Å, 4 Fe at 3.11 to 3.17 Å and 4 Y at 3.16 to 3.28 Å", "Y3": "7 Ru at 3.03 to 3.11 Å, 5 Fe at 3.05 to 3.15 Å and 4 Y at 3.16 to 3.31 Å", "Fe1": "4 Ru (2 at 2.58 and 2 at 2.61 Å), 2 Fe at 2.60 Å and 6 Y (2 at 3.12, 2 at 3.15 and 2 at 3.17 Å) [icosahedron]", "Fe2": "2 Fe at 2.60 Å, 4 Ru (2 at 2.61 and 2 at 2.66 Å) and 6 Y (2 at 3.05, 2 at 3.13 and 2 at 3.15 Å) [icosahedron]", "Fe3": "6 Ru at 2.58 to 2.66 Å and 6 Y at 3.11 to 3.17 Å [icosahedron]", "Ru1": "4 Fe (2 at 2.61 and 2 at 2.66 Å), 2 Ru at 2.67 Å and 6 Y (2 at 3.06, 2 at 3.10 and 2 at 3.12 Å) [icosahedron]", "Ru2, Ru3 and Ru5": "2 Fe at 2.58 to 2.62 Å, 4 Ru at 2.64 to 2.73 Å and 6 Y at 3.01 to 3.16 Å [icosahedron]", "Ru4": "3 Fe (1 at 2.58, 1 at 2.61 and 1 at 2.66 Å), 3 Ru (1 at 2.67, 1 at 2.70 and 1 at 2.73 Å) and 6 Y at 3.03 to 3.12 Å [icosahedron]"}, "lowest_mixture_of_other_formulas": [{"formula": "YRu2", "space_group": "P6_3/mmc", "share_of_atoms": 0.5, "formation_energy_eV_per_atom": -0.314, "structure_is_from": "the Materials Project"}, {"formula": "Y3Ru2", "space_group": "I4/mmm", "share_of_atoms": 0.278, "formation_energy_eV_per_atom": -0.331, "structure_is_by_analogy": true}, {"formula": "Fe", "share_of_atoms": 0.222}], "energy_above_that_mixture_meV_per_atom": 0}, "structure": {"cell": {"a": 5.198, "b": 5.22, "c": 13.147, "alpha": 88.06, "beta": 88.52, "gamma": 61.43}, "sites": [["Y", "2i", 0.1655, 0.1684, 0.4587], ["Y", "2i", 0.1597, 0.1679, 0.21], ["Y", "2i", 0.5028, 0.5003, 0.874], ["Fe", "1a", 0, 0, 0], ["Fe", "1d", 0.5, 0, 0], ["Fe", "2i", 0.3418, 0.3324, 0.6661], ["Ru", "1c", 0, 0.5, 0], ["Ru", "1h", 0.5, 0.5, 0.5], ["Ru", "2i", 0.1567, 0.6704, 0.3317], ["Ru", "2i", 0.1765, 0.1623, 0.8372], ["Ru", "2i", 0.3386, 0.8321, 0.6669]], "relaxed_in": "r²SCAN", "before_relaxation": {"source": "a calculated one from the Materials Project", "space_group": "P-1", "cell": {"a": 5.201, "b": 5.242, "c": 13.103, "alpha": 88.81, "beta": 89.25, "gamma": 62.08}, "sites": [["Y", "2i", 0.1659, 0.1659, 0.4586], ["Y", "2i", 0.166, 0.1679, 0.2091], ["Y", "2i", 0.4973, 0.5034, 0.8744], ["Fe", "1a", 0, 0, 0], ["Fe", "1d", 0.5, 0, 0], ["Fe", "2i", 0.336, 0.3317, 0.6664], ["Ru", "1c", 0, 0.5, 0], ["Ru", "1h", 0.5, 0.5, 0.5], ["Ru", "2i", 0.1623, 0.6696, 0.3307], ["Ru", "2i", 0.1714, 0.1644, 0.837], ["Ru", "2i", 0.3348, 0.8323, 0.6667]]}}, "run_times": {"relaxation_and_ground_state": ["The learned potential PET-OMat, first guess at the structure, which DFT may not use (18 atoms): 13 s on 4 vCPUs (AMD EPYC).", "r²SCAN single point, 9 runs (18 atoms): from 66 s (192 k-points, light settings) to 8.2 min (192 k-points, spin-polarised, light settings) on 4 vCPUs, summing to 34 min.", "r²SCAN single point, 22 runs (spin-polarised): from 37 s (18 atoms, 192 k-points, light settings) to 6.0 min (72 atoms, 64 k-points, light settings) on 16 vCPUs, summing to 51 min.", "r²SCAN single point (36 atoms, 96 k-points, spin-polarised, light settings): 8 s on one H100 GPU.", "r²SCAN relaxation, 2 runs (spin-polarised): 8 s (18 atoms, 140 k-points, 7 steps) and 19 s (72 atoms, 49 k-points, 6 steps) on one H100 GPU.", "r²SCAN relaxation (18 atoms, 140 k-points, spin-polarised, 5 steps): 71 s on 16 vCPUs (Intel Xeon 6975P-C).", "r²SCAN single point with band energies, 2 runs (18 atoms, 400 k-points, bands at 205 k-points, spin-polarised): 2.2 min each on 16 vCPUs.", "Together these used 17 vCPU-hours and 35 s of an H100."]}}